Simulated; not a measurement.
{"material": "amorphous SiO₂/largely crystalline HfO₂ with an oxide layer of 50% Sc and 50% Tc", "family": "dipole layers between amorphous silica and largely crystalline hafnia", "design": {"dopant": "Sc", "codopant": "Tc", "share": 50}, "added_cations_1e14_per_cm2": {"Sc": 3.63, "Tc": 3.63}, "method": "Learned potentials made this structure. NEP89 quenched the two films, and PET-MAD relaxed them, and then, with every mass set to 25 u, melted the middle of the stack at 5000 K, held it at 3200 K for 4.5 ps, cooled it to 1400 K in 9 ps and then to 100 K, and relaxed it. r²SCAN at 500 eV (PAW, Γ point, dipole correction) then relaxed it for up to 12 steps, towards 0.12 eV/Å. Atoms tagged 0 stayed where the potentials put them, and those tagged 2 moved as one body. The undoped stacks' and crystalline oxides' values were calculated beforehand in the DFT code, with the same PAW files. A threshold shift is the vacuum step of a blank, which is the same stack with a layer of HfO₂, less this stack's. In trials with Tc alone, no chain of bonds joined the silica to the hafnia in 8 of 11 cells. The shift of such a cell is that of two separate faces with the oxide between them, and not of a bonded gate stack.", "check_against_measurements": "This method missed its check: for six elements, differences between mean shifts were 0.32 V off, where 0.25 was allowed and predicting no change gives 0.44. That supports a large change's direction, and not its size. The other quantities are unchecked. Measured with Sc alone, in other stacks: −0.05 V for a whole film of its oxide, with fixed charge taken out (Adachi et al., ECS Transactions 11(4), 157, 2007). No measured shift was compared for Tc.", "limits": "There is no silicon channel, gate metal or fixed charge, and the layer was put at the interface by hand. The potentials have no explicit long-range electrostatics. PET-MAD's energies favour large dipoles more than r²SCAN's do, so it probably exaggerates differences between layers. The slab's free faces can set its gap. The melt's height is fixed by an assumed volume for each oxide, which the added thickness mostly repeats.", "note": "This is one small glass. Its step scatters from glass to glass by 0.6 to 1.2 V, depending on the layer, so only the mean of many is a prediction. A state's shares are as the DFT code divides it among the atoms, and another division would give other shares.", "zero_of_the_shifts": "The blank only adds HfO₂ to HfO₂, which should shift nothing, yet its vacuum step lies 0.26 ± 0.05 V from that of the stack with no layer, for an unknown cause. So the zero of these shifts is unsure by about that much, and those from the blank were mostly more negative than the measured ones. This layer's mean shift is negative from the blank and positive from the stack with no layer, so the calculation doesn't show which way it moves a threshold.", "threshold_shift_of_all_cells_V": {"mean": -0.241, "standard_error": 0.084, "cells": 105, "mean_from_the_stack_with_no_layer": 0.039}, "r2SCAN": {"vacuum_step_hafnia_less_silica_eV": -2.139, "slab_gap_eV": 1.729, "highest_filled_state_shares": {"O": 0.94, "Si": 0.01, "Hf": 0.03, "Tc": 0.0, "Sc": 0.02}, "lowest_empty_state_shares": {"O": 0.47, "Si": 0.0, "Hf": 0.03, "Tc": 0.49, "Sc": 0.01}, "threshold_shift_V": 0.459, "largest_force_left_eV_per_angstrom": 0.361, "dopants": {"Sc": {"effective_coordination_number": 5.03, "oxygen_bond_angstrom": 2.071, "share_of_its_oxygens_on_Si": 0.24, "share_of_its_oxygens_on_Hf": 0.76}, "Tc": {"effective_coordination_number": 3.87, "oxygen_bond_angstrom": 1.718, "share_of_its_oxygens_on_Si": 0.06, "share_of_its_oxygens_on_Hf": 0.31}}, "Si_O_Si_bridges": 44, "oxygens_on_one_Si": 8, "O_O_bonds": 0}, "structure_from_the_learned_potentials": {"cell_angstrom": [10.5, 10.5, 31.0], "elements": "O O Si O O Si O Si Si O O O Si O O O O O O O O O O Si O O O O O Si Si O Si Si O O O O Si O O O O Si Si O Si Si Si O O Si Si O Si O O O Si O O O Si O Si O O Si O O O Si O O Hf O O O Hf O Hf O O O O O O Hf O O Hf O O O O O Hf O Hf O Hf O Hf O Hf Hf O Hf Hf Hf O Hf O O Hf O O Hf O Hf O Hf O O O O O O O O Hf Hf O Hf O O O O Hf O Hf O O O O O O Tc O Sc Tc O O O Sc O O O Tc O O O O O Sc O O Sc O Tc O O", "tags": "1011100100000111101111000110011001011110001000101000001011010010000110101212212112111221121111211222112222122221212121221122122111121112222112121111111111111111111111111111", "positions_angstrom": [[6.884, 8.232, 11.638], [4.267, 9.809, 8.94], [1.382, 1.393, 11.415], [8.592, 3.525, 18.659], [10.29, 1.254, 11.193], [1.011, 0.326, 6.893], [6.202, 9.382, 7.02], [2.49, 8.408, 15.131], [4.406, 6.244, 7.362], [1.91, 1.123, 5.792], [3.037, 5.492, 7.752], [6.726, 3.792, 5.332], [10.164, 8.204, 6.78], [1.259, 6.541, 9.947], [3.758, 4.376, 13.611], [6.806, 2.162, 16.822], [1.742, 2.802, 12.07], [7.624, 4.59, 7.75], [2.4, 9.112, 10.701], [1.725, 7.308, 16.042], [2.223, 0.4, 12.523], [2.339, 1.118, 10.125], [8.337, 10.475, 8.01], [10.288, 6.881, 9.322], [7.386, 8.302, 9.059], [1.903, 4.058, 9.521], [5.054, 6.736, 12.814], [5.408, 3.419, 7.614], [9.9, 5.67, 8.316], [2.788, 9.338, 12.293], [5.499, 8.702, 15.563], [10.489, 1.35, 7.598], [3.357, 1.663, 6.318], [1.98, 5.248, 10.632], [8.288, 2.269, 6.679], [3.502, 5.356, 11.21], [0.947, 5.177, 11.921], [5.96, 4.374, 12.29], [8.019, 8.555, 10.534], [9.252, 4.658, 5.828], [2.946, 2.609, 7.599], [0.332, 9.541, 6.167], [8.386, 10.16, 10.7], [2.288, 4.052, 7.928], [7.985, 3.82, 6.36], [8.599, 2.178, 9.314], [6.276, 2.998, 11.442], [4.647, 9.438, 7.399], [2.753, 10.173, 9.484], [0.233, 6.815, 6.145], [1.908, 10.267, 8.117], [6.268, 4.406, 8.603], [8.918, 1.454, 7.917], [4.84, 5.424, 5.996], [4.58, 5.242, 12.487], [10.433, 8.205, 8.394], [4.417, 9.236, 12.347], [6.419, 3.668, 9.976], [7.622, 9.087, 7.674], [9.254, 7.43, 10.511], [4.16, 0.255, 6.546], [5.475, 5.844, 8.57], [8.709, 1.276, 10.742], [4.175, 7.852, 7.152], [10.364, 5.351, 6.784], [8.543, 8.26, 6.621], [1.026, 4.237, 6.926], [5.674, 8.237, 12.727], [7.671, 4.75, 16.161], [4.233, 2.712, 5.402], [7.646, 2.101, 11.662], [5.255, 3.833, 6.017], [3.259, 2.863, 20.612], [6.717, 0.805, 25.608], [7.046, 2.517, 21.57], [6.72, 4.305, 25.617], [1.466, 0.803, 25.608], [0.211, 0.84, 22.041], [2.761, 9.546, 25.239], [2.52, 8.195, 20.968], [7.173, 6.131, 21.471], [9.487, 2.553, 23.848], [1.577, 4.38, 16.994], [5.848, 6.205, 19.915], [5.992, 4.404, 18.203], [9.159, 7.805, 25.66], [6.765, 6.052, 23.656], [4.692, 4.341, 20.139], [3.412, 0.858, 18.545], [6.762, 9.555, 23.65], [1.621, 6.214, 21.481], [5.506, 0.864, 22.079], [3.742, 7.345, 18.466], [8.213, 4.218, 21.322], [6.766, 2.561, 23.654], [0.654, 2.789, 19.744], [2.129, 6.171, 17.67], [1.514, 6.049, 23.656], [2.764, 2.549, 25.242], [6.718, 7.806, 25.609], [1.108, 9.547, 21.546], [5.714, 4.352, 21.981], [8.013, 9.552, 25.234], [4.234, 9.548, 23.848], [0.1, 0.803, 24.134], [8.014, 2.551, 25.238], [5.265, 9.573, 20.178], [8.014, 6.052, 25.241], [2.763, 6.047, 25.243], [0.099, 7.802, 24.135], [3.907, 7.799, 25.666], [6.834, 9.66, 21.553], [3.912, 4.297, 25.668], [7.927, 0.776, 21.209], [5.348, 7.799, 24.138], [0.317, 7.71, 22.084], [4.236, 6.049, 23.855], [3.596, 0.769, 16.472], [1.466, 7.799, 25.611], [0.103, 4.302, 24.138], [3.33, 4.764, 18.789], [4.293, 0.943, 20.283], [9.158, 0.799, 25.659], [9.485, 9.553, 23.843], [0.592, 4.338, 21.906], [3.906, 0.794, 25.661], [1.516, 2.559, 23.655], [8.017, 8.045, 21.249], [5.74, 2.484, 20.028], [2.119, 8.446, 13.479], [4.348, 7.682, 20.378], [5.353, 4.301, 24.142], [3.542, 5.845, 21.163], [1.474, 2.36, 21.501], [8.744, 6.231, 19.852], [4.239, 2.552, 23.855], [1.512, 9.55, 23.652], [9.162, 4.3, 25.662], [5.348, 0.799, 24.136], [2.336, 9.886, 15.77], [3.091, 3.906, 15.599], [1.469, 4.302, 25.616], [0.956, 5.826, 19.625], [9.486, 6.052, 23.852], [6.198, 7.685, 16.6], [2.57, 0.496, 21.256], [1.276, 3.5, 14.558], [7.381, 3.633, 17.388], [10.365, 0.69, 14.692], [9.908, 4.397, 20.048], [9.208, 7.934, 19.301], [5.613, 7.732, 22.048], [5.022, 2.046, 11.7], [1.455, 1.678, 16.889], [2.319, 2.973, 18.412], [10.227, 9.205, 20.021], [9.459, 3.422, 13.056], [3.84, 2.819, 17.059], [10.319, 1.282, 16.265], [5.211, 10.176, 16.177], [9.365, 2.705, 16.262], [9.592, 0.144, 17.276], [7.889, 8.678, 18.615], [10.196, 7.452, 18.009], [3.519, 2.273, 12.901], [10.231, 5.659, 14.266], [4.069, 8.047, 15.136], [5.237, 6.314, 17.517], [6.308, 8.729, 14.133], [0.296, 4.351, 13.398], [3.59, 1.952, 14.792], [3.827, 5.598, 16.352]]}, "structure_after_r2SCAN": {"cell_angstrom": [10.5, 10.5, 31.0], "elements": "O O Si O O Si O Si Si O O O Si O O O O O O O O O O Si O O O O O Si Si O Si Si O O O O Si O O O O Si Si O Si Si Si O O Si Si O Si O O O Si O O O Si O Si O O Si O O O Si O O Hf O O O Hf O Hf O O O O O O Hf O O Hf O O O O O Hf O Hf O Hf O Hf O Hf Hf O Hf Hf Hf O Hf O O Hf O O Hf O Hf O Hf O O O O O O O O Hf Hf O Hf O O O O Hf O Hf O O O O O O Tc O Sc Tc O O O Sc O O O Tc O O O O O Sc O O Sc O Tc O O", "tags": "1011100100000111101111000110011001011110001000101000001011010010000110101212212112111221121111211222112222122221212121221122122111121112222112121111111111111111111111111111", "positions_angstrom": [[6.91, 8.232, 11.603], [4.267, 9.809, 8.94], [1.41, 1.417, 11.429], [9.08, 3.945, 18.496], [10.322, 1.26, 11.192], [1.011, 0.326, 6.893], [6.202, 9.382, 7.02], [2.687, 8.552, 15.206], [4.406, 6.244, 7.362], [1.91, 1.123, 5.792], [3.037, 5.492, 7.752], [6.726, 3.792, 5.332], [10.164, 8.204, 6.78], [1.27, 6.552, 9.931], [3.865, 4.439, 13.567], [7.182, 2.068, 17.341], [1.76, 2.824, 12.099], [7.624, 4.59, 7.75], [2.436, 9.132, 10.737], [1.953, 7.471, 16.175], [2.284, 0.443, 12.529], [2.351, 1.129, 10.129], [8.337, 10.475, 8.01], [10.288, 6.881, 9.322], [7.386, 8.302, 9.059], [1.921, 4.064, 9.529], [5.074, 6.806, 12.808], [5.408, 3.419, 7.614], [9.9, 5.67, 8.316], [2.861, 9.394, 12.318], [5.721, 8.832, 15.535], [10.489, 1.35, 7.598], [3.357, 1.663, 6.318], [2.024, 5.276, 10.612], [8.288, 2.269, 6.679], [3.559, 5.398, 11.168], [1.03, 5.21, 11.937], [6.053, 4.467, 12.236], [8.046, 8.568, 10.517], [9.252, 4.658, 5.828], [2.946, 2.609, 7.599], [0.332, 9.541, 6.167], [8.411, 10.172, 10.701], [2.288, 4.052, 7.928], [7.985, 3.82, 6.36], [8.599, 2.178, 9.314], [6.335, 3.044, 11.446], [4.647, 9.438, 7.399], [2.756, 10.181, 9.489], [0.233, 6.815, 6.145], [1.908, 10.267, 8.117], [6.268, 4.406, 8.603], [8.918, 1.454, 7.917], [4.84, 5.424, 5.996], [4.655, 5.306, 12.43], [10.433, 8.205, 8.394], [4.489, 9.313, 12.35], [6.439, 3.651, 9.958], [7.622, 9.087, 7.674], [9.27, 7.434, 10.512], [4.16, 0.255, 6.546], [5.475, 5.844, 8.57], [8.739, 1.29, 10.743], [4.175, 7.852, 7.152], [10.364, 5.351, 6.784], [8.543, 8.26, 6.621], [1.026, 4.237, 6.926], [5.732, 8.291, 12.706], [7.85, 4.363, 15.876], [4.233, 2.712, 5.402], [7.699, 2.14, 11.674], [5.255, 3.833, 6.017], [3.675, 3.078, 20.643], [7.177, 1.039, 25.624], [7.468, 2.709, 21.586], [7.18, 4.539, 25.634], [1.926, 1.037, 25.624], [0.651, 1.068, 22.059], [3.222, 9.78, 25.255], [2.95, 8.416, 20.968], [7.583, 6.316, 21.514], [9.947, 2.787, 23.865], [1.918, 4.521, 17.068], [6.267, 6.392, 19.936], [6.434, 4.596, 18.152], [9.619, 8.039, 25.676], [7.225, 6.286, 23.672], [5.114, 4.556, 20.164], [3.808, 1.086, 18.565], [7.222, 9.789, 23.667], [2.034, 6.452, 21.478], [5.943, 1.08, 22.089], [4.137, 7.492, 18.47], [8.639, 4.378, 21.302], [7.226, 2.796, 23.67], [1.065, 3.035, 19.774], [2.519, 6.308, 17.721], [1.974, 6.283, 23.672], [3.224, 2.783, 25.258], [7.178, 8.04, 25.625], [1.56, 9.779, 21.564], [6.154, 4.583, 22.01], [8.474, 9.786, 25.25], [4.694, 9.782, 23.865], [0.56, 1.037, 24.15], [8.474, 2.785, 25.254], [5.608, 9.79, 20.216], [8.474, 6.286, 25.257], [3.223, 6.281, 25.26], [0.559, 8.036, 24.151], [4.367, 8.033, 25.682], [7.245, 9.864, 21.518], [4.372, 4.531, 25.684], [8.354, 0.981, 21.234], [5.808, 8.033, 24.154], [0.77, 7.951, 22.112], [4.696, 6.284, 23.871], [3.871, 0.922, 16.472], [1.926, 8.033, 25.627], [0.563, 4.536, 24.155], [3.769, 4.913, 18.788], [4.705, 1.168, 20.296], [9.619, 1.034, 25.675], [9.946, 9.787, 23.859], [1.021, 4.591, 21.908], [4.367, 1.028, 25.678], [1.976, 2.793, 23.671], [8.496, 8.248, 21.466], [6.159, 2.714, 20.053], [2.264, 8.54, 13.575], [4.764, 7.88, 20.364], [5.813, 4.536, 24.158], [3.945, 6.053, 21.17], [1.889, 2.602, 21.517], [9.126, 6.479, 20.016], [4.699, 2.786, 23.871], [1.972, 9.784, 23.668], [9.622, 4.534, 25.678], [5.808, 1.034, 24.152], [2.553, 10.036, 15.835], [3.321, 4.054, 15.583], [1.93, 4.536, 25.632], [1.351, 6.125, 19.59], [9.947, 6.286, 23.868], [6.483, 7.855, 16.568], [2.996, 0.73, 21.277], [1.428, 3.755, 14.605], [7.745, 3.646, 17.387], [10.821, 0.865, 14.593], [10.305, 4.654, 20.018], [9.433, 8.257, 19.491], [6.036, 7.952, 22.043], [5.071, 2.116, 11.73], [1.779, 1.803, 16.945], [2.726, 3.126, 18.428], [10.677, 9.398, 20.026], [9.622, 3.316, 13.099], [4.176, 2.977, 16.992], [10.729, 1.231, 16.228], [5.468, 10.328, 16.106], [9.617, 2.515, 16.387], [10.131, -0.086, 17.083], [8.052, 9.177, 19.133], [10.006, 7.74, 18.002], [3.555, 2.33, 12.904], [10.106, 5.694, 14.16], [4.262, 8.185, 15.206], [5.576, 6.43, 17.463], [6.44, 8.797, 14.068], [0.342, 4.4, 13.408], [3.705, 2.056, 14.792], [4.129, 5.728, 16.323]]}, "run_times": ["melt and quench of 2 cells with the learned potential PET-MAD, 64 runs (172 atoms): 2,296 to 7,483 s each on 4 vCPUs (AMD EPYC, Intel Xeon).", "r²SCAN relaxation, 128 runs (172 atoms): 174 to 1,281 s each on 16 vCPUs (AMD EPYC, Intel Xeon).", "HSE06 single point, 4 runs (172 atoms): 741 to 2,002 s each on 16 vCPUs (AMD EPYC, Intel Xeon)."]}